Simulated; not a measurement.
{"subject": "Diffusion of one Pd adatom at a B step (with a triangular microfacet) of Pd(111)", "series": ["Adatoms at a B step (with a triangular microfacet) of Pd(111), in which the adatom changes", "Pd adatoms at a B step (with a triangular microfacet) of metals' close-packed faces, in which the substrate's metal changes", "Metals' own adatoms at a B step (with a triangular microfacet) of metals' close-packed faces, in which the metal changes"], "substrate": "The cell has Pd₉₆ and one adatom, in 10.96 × 12.85 Å at 90°, and is 24.9 Å high. It was cut from the fcc crystal (a = 3.875 Å in PBEsol), with close-packed rows along x, and its lowest 48 atoms are held. The slab is the vicinal (3 3 2) face, whose straight steps have no kinks and lie only five or six rows apart. The clean slab was relaxed in each semilocal method, also from one random shake, which found nothing lower by over 0.02 eV. No other reconstruction was tried, whatever the real face does.", "method": {"PBEsol": "Plane-wave PAW in the DFT code, with a cutoff of 420 eV (the middle of a smooth one), 3 × 3 k-points centred on Γ, Gaussian smearing of 0.15 eV extrapolated to zero, and a dipole correction. Sites and saddles were run without spin, unless a test of each found a lower magnetic state. Each site and saddle is converged to 0.03 eV/Å on DFT's own forces, and each saddle's DFT curvature along its path is negative or nearly zero, unless a doubt says otherwise. Forces had an SCF tolerance of 1e-6 eV an atom, which is looser than the default. Each energy had the default, and the program's search for lower electronic states. In a magnetic slab that search keeps the order of the slab's moments.", "r²SCAN+rVV10": "Converged in the same way at its own lattice constant (+0.4%), with a cutoff of 450 eV. Its points began at PBEsol's, and it had no search of its own for other sites or paths.", "RPBE": "Converged in the same way at its own lattice constant (+2.7%), with a cutoff of 420 eV. Its points began at PBEsol's, and it had no search of its own for other sites or paths.", "search": "The learned potential PET-MAD-S v1.6.0, corrected to this case's 27 PBEsol points, proposed the structures. From 19 unlike places it found 7 sites and traced 4 paths between sites, and 3 exchanges with one surface atom, of which DFT followed the lowest if it came within about 0.6 eV of the hops. Every energy here is DFT's, but which sites a saddle joins, and the stability of each point in other directions, rest on that corrected potential.", "left_out": "The energies have no zero-point or thermal part, and no spin–orbit coupling. The cell is neutral, and the surface has no defects but those named."}, "known_errors": ["Against 5 measured barriers along steps, r²SCAN+rVV10's median error is 35% (0.27 eV), and against 10 measured Ehrlich–Schwoebel barriers it is 0.15 eV (120% of their mean size), with 0.68 eV the worst. PBEsol's are 39% and 136%, and RPBE's 30% and 98%. Always guessing the median measured value would err by 18% and 0.05 eV (44%), so both miss our marks. It was noticed afterwards that one measured descent probably counts from a trap at the step's brink. Counted so, r²SCAN+rVV10's median error falls to 0.10 eV (85%), which still misses. Real steps have kinks, at which descent can be easier. On flat faces, mostly of metals, r²SCAN+rVV10's barriers have a median error of 26% against 87 measurements, which misses our mark of 20%.", "Against 26 measured adsorption energies of metal atoms, nearly all on metals, r²SCAN+rVV10's median error is 26% (0.53 eV; always guessing the measured median gives 15%), and it binds too strongly in 21. That misses our mark of 10%.", "A harder search from other starts, begun on another potential, was made for 7 random cases of this sort (1 slower one had not ended, and may do worse). It changed none of 27 barriers by over 0.03 eV, and 1 more had a value in only one of the searches. Rearranged structures are only met by chance, and it met one over 0.1 eV below the usual search's lowest in none of those cases.", "In 4 random cases at steps, one more layer with a finer k-mesh and more vacuum changed barriers by a mean of 0.02 eV (4% of their mean size) and at most 0.05 eV, and adsorption energies by a mean of 0.01 eV (1% or less of their mean size) and at most 0.01 eV. It changed one case's Ehrlich–Schwoebel barriers by more, from +0.09 to -0.06 eV by a hop, and from -0.07 to -0.16 by exchange. Wider terraces weren't tried. "], "meanings": "An adsorption energy is from the clean slab and the free atom, and is negative where the atom binds. The terrace's hop runs along the step, between the first and second rows behind the edge's own. A barrier for descending counts from the lowest site at the brink, or from the terrace's if the brink has none. An Ehrlich–Schwoebel barrier is the descent's saddle less that of the terrace's hop. In an exchange the adatom takes the place of an atom of the edge, and pushes it out to the step's foot. Exchange on the terrace and along the foot isn't covered, though on some (100) faces it is the terrace's easier move.", "doubts": ["Some of these results are doubtful; see the notes after them."], "energies_eV": {"barrier for hopping on the terrace": {"PBEsol": 0.123, "r²SCAN+rVV10": 0.13, "RPBE": 0.111}, "barrier for hopping along the step's foot": {"PBEsol": 0.509, "r²SCAN+rVV10": 0.487, "RPBE": 0.395}, "barrier for descending by a hop": {"PBEsol": 0.696, "r²SCAN+rVV10": 0.657, "RPBE": 0.518}, "Ehrlich–Schwoebel barrier, by a hop": {"PBEsol": 0.586, "r²SCAN+rVV10": 0.617, "RPBE": 0.429}, "barrier for descending by exchange": {"PBEsol": 0.32, "r²SCAN+rVV10": 0.231, "RPBE": 0.272}, "Ehrlich–Schwoebel barrier, by exchange": {"PBEsol": 0.211, "r²SCAN+rVV10": 0.19, "RPBE": 0.183}, "energy at the step's foot, from the terrace": {"PBEsol": -0.811, "r²SCAN+rVV10": -0.775, "RPBE": -0.573}, "adsorption energy at the step's foot": {"PBEsol": -4.036, "r²SCAN+rVV10": -4.045, "RPBE": -2.78}}, "agreement_between_methods": ["The barrier for hopping along the step's foot spans 0.114 eV among these 3 methods, or 25% of their mean size.", "The adsorption energy at the step's foot spans 1.265 eV among these 3 methods, or 35% of their mean size.", "Of descent by a hop and descent by exchange, descent by exchange is lower in PBEsol, r²SCAN+rVV10 and RPBE.", "They agree on the sign of each energy that more than one of them gives."], "rates_per_second": {"about": "At 25, 100, 250 and 400 °C, for crossing one copy of that saddle from the site that its barrier counts from, by transition-state theory with no tunnelling or recrossing. Every method takes PBEsol's prefactors, which treat the adatom alone, on a held slab, as a quantum harmonic oscillator. The prefactors haven't been checked against measurements, and an error of 0.1 eV in a barrier changes a rate 49-fold at 25 °C and 5.6-fold at 400 °C.", "hopping on the terrace": {"prefactor": "1.9e12, 1.9e12, 1.9e12, 1.9e12 (from vibrations of 2.4, 2.5 and 4.9 THz at the site, and 3.1 and 4.9 THz across the saddle)", "note": "The barrier is under 3 kT from 250 °C in PBEsol, r²SCAN+rVV10 and RPBE. The motion is then no longer by separate hops, and the rate is only a scale.", "PBEsol": "1.6e10, 4.1e10, 1.2e11, 2.2e11", "r²SCAN+rVV10": "1.2e10, 3.3e10, 1.0e11, 2.0e11", "RPBE": "2.5e10, 5.9e10, 1.6e11, 2.7e11", "fastest_over_slowest": "2.1, 1.8, 1.5, 1.4"}, "hopping along the step's foot": {"prefactor": "2.0e12, 2.0e12, 2.0e12, 2.0e12 (from vibrations of 2.4, 3.6 and 4.3 THz at the site, and 4.0 and 4.6 THz across the saddle)", "PBEsol": "5.1e3, 2.7e5, 2.6e7, 3.2e8", "r²SCAN+rVV10": "1.2e4, 5.4e5, 4.2e7, 4.6e8", "RPBE": "4.3e5, 9.5e6, 3.2e8, 2.3e9", "fastest_over_slowest": "85, 35, 13, 7.1"}, "descending by a hop": {"prefactor": "2.1e12, 2.1e12, 2.1e12, 2.1e12 (from vibrations of 2.2, 2.7 and 5.0 THz at the site, and 3.1 and 4.7 THz across the saddle)", "PBEsol": "3.6e0, 8.2e2, 4.1e5, 1.3e7", "r²SCAN+rVV10": "1.6e1, 2.8e3, 9.7e5, 2.5e7", "RPBE": "3.6e3, 2.1e5, 2.1e7, 2.7e8", "fastest_over_slowest": "1.0e3, 2.5e2, 52, 22"}, "descending by exchange": {"prefactor": "1.9e12, 1.9e12, 1.9e12, 1.9e12 (assumed to be that for hopping on the terrace, so these rates may be tenfold off or more)", "PBEsol": "7.3e6, 8.9e7, 1.5e9, 7.5e9", "r²SCAN+rVV10": "2.3e8, 1.4e9, 1.1e10, 3.5e10", "RPBE": "4.7e7, 3.9e8, 4.5e9, 1.7e10", "fastest_over_slowest": "32, 16, 7.2, 4.6"}}, "sites_and_saddles_in_PBEsol": {"terrace site": {"nearest_neighbours_A": "3 Pd at 2.56", "distance_beyond_the_edge's_row_A": -3.04, "height_over_the_edge's_row_A": 2.04, "most_displaced_atom_of_the_slab": "Pd, by 0.07 Å", "adatom's_Bader_charge_e": 0.04, "adatom's_Hirshfeld_moment_muB": 0.0, "change_in_the_work_function_eV": -0.26, "atoms_around_the_adatom_A": "Pd 0.00 0.00 0.00; Pd -1.43 1.08 -1.82; Pd 1.43 1.08 -1.82; Pd 0.00 -1.28 -2.21; Pd 0.00 3.33 -1.47; Pd 2.73 -1.24 -2.17; Pd -2.74 -1.25 -2.17"}, "saddle on the terrace": {"energy_over_the_terrace_site_eV": 0.123, "nearest_neighbours_A": "2 Pd at 2.50, 1 Pd at 2.90", "distance_beyond_the_edge's_row_A": -3.5, "height_over_the_edge's_row_A": 2.03, "most_displaced_atom_of_the_slab": "Pd, by 0.15 Å", "adatom's_Bader_charge_e": 0.04, "adatom's_Hirshfeld_moment_muB": 0.0, "change_in_the_work_function_eV": -0.24, "adatom's_rough_share_of_the_motion_along_the_path": 0.96, "atoms_around_the_adatom_A": "Pd 0.00 0.00 0.00; Pd 0.80 -0.87 -2.20; Pd -0.69 1.61 -1.79; Pd -1.94 -0.78 -2.01; Pd 2.07 1.46 -1.65; Pd -0.61 -3.11 -2.49; Pd -3.38 1.51 -1.71; Pd 0.75 3.81 -1.39; Pd 3.51 -0.81 -2.10"}, "site at the brink": {"energy_over_the_terrace_site_eV": 0.013, "nearest_neighbours_A": "1 Pd at 2.52, 2 Pd at 2.57", "distance_beyond_the_edge's_row_A": -0.8, "height_over_the_edge's_row_A": 1.99, "most_displaced_atom_of_the_slab": "Pd, by 0.08 Å", "adatom's_Bader_charge_e": 0.01, "adatom's_Hirshfeld_moment_muB": 0.0, "change_in_the_work_function_eV": -0.22, "atoms_around_the_adatom_A": "Pd 0.00 0.00 0.00; Pd 0.00 -1.21 -2.21; Pd 1.40 1.19 -1.80; Pd -1.40 1.19 -1.80; Pd 2.72 -1.15 -2.12; Pd -2.72 -1.15 -2.12"}, "saddle of the descent by a hop": {"energy_over_the_terrace_site_eV": 0.709, "nearest_neighbours_A": "2 Pd at 2.49", "distance_beyond_the_edge's_row_A": 1.05, "height_over_the_edge's_row_A": 1.72, "most_displaced_atom_of_the_slab": "Pd, by 0.09 Å", "adatom's_Bader_charge_e": 0.04, "adatom's_Hirshfeld_moment_muB": 0.0, "change_in_the_work_function_eV": -0.22, "adatom's_rough_share_of_the_motion_along_the_path": 0.98, "atoms_around_the_adatom_A": "Pd 0.00 0.00 0.00; Pd -1.46 -0.72 -1.88; Pd 1.46 -0.72 -1.88; Pd 0.00 -2.99 -2.18; Pd 0.00 0.63 -3.71; Pd -4.14 -0.72 -1.86; Pd 4.14 -0.72 -1.86; Pd -2.75 -3.03 -2.20; Pd 2.75 -3.03 -2.20"}, "saddle of the descent by exchange": {"energy_over_the_terrace_site_eV": 0.334, "nearest_neighbours_A": "1 Pd at 2.48, 1 Pd at 2.53, 1 Pd at 2.62", "distance_beyond_the_edge's_row_A": -0.85, "height_over_the_edge's_row_A": 1.63, "most_displaced_atom_of_the_slab": "Pd, by 0.91 Å, with its neighbours 1 Pd at 2.48, 1 Pd at 2.53, 1 Pd at 2.56, 1 Pd at 2.74, 1 Pd at 2.79, 1 Pd at 2.96 Å", "adatom's_Bader_charge_e": 0.0, "adatom's_Hirshfeld_moment_muB": 0.0, "change_in_the_work_function_eV": -0.15, "adatom's_rough_share_of_the_motion_along_the_path": 0.29, "atoms_around_the_adatom_A": "Pd 0.00 0.00 0.00; Pd -0.25 2.02 -1.41; Pd 1.21 -1.26 -1.83; Pd -1.54 -1.19 -1.75; Pd 2.39 1.11 -1.41; Pd -2.84 1.14 -1.44; Pd -0.19 0.16 -3.71; Pd -0.19 -3.50 -2.17"}, "site at the step's foot": {"energy_over_the_terrace_site_eV": -0.811, "nearest_neighbours_A": "1 Pd at 2.58, 2 Pd at 2.65, 2 Pd at 2.67", "distance_beyond_the_edge's_row_A": 2.34, "height_over_the_edge's_row_A": -0.06, "most_displaced_atom_of_the_slab": "Pd, by 0.16 Å", "adatom's_Bader_charge_e": 0.0, "adatom's_Hirshfeld_moment_muB": 0.0, "change_in_the_work_function_eV": -0.04, "atoms_around_the_adatom_A": "Pd 0.00 0.00 0.00; Pd 0.00 -1.02 -2.37; Pd -1.39 1.35 -1.81; Pd 1.39 1.35 -1.82; Pd -1.37 -2.26 -0.33; Pd 1.37 -2.27 -0.33; Pd 2.74 -0.95 -2.23; Pd -2.75 -0.95 -2.23; Pd 0.00 3.64 -1.43"}, "saddle along the step's foot": {"energy_over_the_terrace_site_eV": -0.302, "nearest_neighbours_A": "1 Pd at 2.49, 1 Pd at 2.50, 2 Pd at 2.77", "distance_beyond_the_edge's_row_A": 2.31, "height_over_the_edge's_row_A": -0.02, "most_displaced_atom_of_the_slab": "Pd, by 0.21 Å", "adatom's_Bader_charge_e": 0.03, "adatom's_Hirshfeld_moment_muB": 0.0, "change_in_the_work_function_eV": -0.08, "adatom's_rough_share_of_the_motion_along_the_path": 0.91, "atoms_around_the_adatom_A": "Pd 0.00 0.00 0.00; Pd 0.00 -2.47 -0.31; Pd 0.00 1.49 -2.00; Pd 1.36 -0.92 -2.23; Pd -1.36 -0.92 -2.23; Pd -2.72 -2.29 -0.35; Pd 2.72 -2.29 -0.35; Pd 2.74 1.38 -1.86; Pd -2.74 1.38 -1.86"}}, "clean_surface": {"work_function_eV": {"PBEsol": 5.19, "r²SCAN+rVV10": 5.08, "RPBE": 4.87}, "largest_Hirshfeld_moment_of_an_atom_muB": {"PBEsol": 0.0, "r²SCAN+rVV10": 0.47, "RPBE": 0.37}}, "free_atom": {"moment_muB": {"PBEsol": 0.0, "r²SCAN+rVV10": 0.0, "RPBE": 0.0}}, "notes_on_the_results": {"doubts": ["For the terrace site, saddle on the terrace, site at the brink, saddle of the descent by a hop, saddle of the descent by exchange, site at the step's foot, saddle along the step's foot and clean slab, the program warned in PBEsol that it couldn't rule out a lower magnetic state.", "The clean slab is magnetic in r²SCAN+rVV10 (up to 0.47 μB on an atom) and RPBE (up to 0.37 μB on an atom), but not in PBEsol. That magnetism may be an error of the functional, which its values then carry."]}, "run_times": ["r²SCAN+rVV10 relaxation of a bulk metal in the DFT code (1 atoms): 9 s on 8 vCPUs (AMD EPYC).", "r²SCAN+rVV10 relaxation of a clean slab (96 atoms): 2,330 s on 16 vCPUs (Intel Xeon).", "PBEsol relaxation of a bulk metal in the DFT code (1 atoms): 7 s on 8 vCPUs (AMD EPYC).", "PBEsol relaxation of a clean slab, 2 runs (96 atoms): 336 to 835 s each on 16 vCPUs (AMD EPYC, AMD EPYC 9755).", "search for sites and paths on the learned potential PET-MAD-S v1.6.0 (97 atoms): 467 s on 8 vCPUs (AMD EPYC).", "PBEsol single points that steer the search in the DFT code, 7 runs (97 atoms): 247 to 496 s each on 16 vCPUs (AMD EPYC, Intel Xeon).", "search for sites and paths on the learned potential PET-MAD-S v1.6.0, corrected to the DFT points so far, 3 runs (97 atoms): 149 to 472 s each on 8 vCPUs (AMD EPYC, Intel Xeon).", "PBEsol points that settle a minimum, and its search for lower states, in the DFT code, 4 runs (97 atoms): 1,421 to 4,102 s each on 16 vCPUs (AMD EPYC, Intel Xeon).", "PBEsol points that settle a saddle, and its search for lower states, in the DFT code, 4 runs (97 atoms): 1,212 to 1,483 s each on 16 vCPUs (AMD EPYC, Intel Xeon).", "PBEsol single point of a clean slab, with the search for lower states, in the DFT code (96 atoms): 1,041 s on 16 vCPUs (AMD EPYC).", "PBEsol states of a free atom in the DFT code (1 atoms): 14 s on 8 vCPUs (AMD EPYC).", "PBEsol single points for the adatom's vibrations in the DFT code, 6 runs (97 atoms): 228 to 594 s each on 16 vCPUs (AMD EPYC, AMD EPYC 9755, Intel Xeon).", "r²SCAN+rVV10 single point of a clean slab, with the search for lower states, in the DFT code (96 atoms): 1,230 s on 16 vCPUs (AMD EPYC 9755).", "r²SCAN+rVV10 states of a free atom in the DFT code (1 atoms): 108 s on 8 vCPUs (AMD EPYC).", "r²SCAN+rVV10 points that settle a minimum, and its search for lower states, in the DFT code, 3 runs (97 atoms): 303 to 591 s each on 32 vCPUs (AMD EPYC, Intel Xeon).", "r²SCAN+rVV10 points that settle a saddle, and its search for lower states, in the DFT code, 4 runs (97 atoms): 520 to 2,622 s each on 32 vCPUs (AMD EPYC, Intel Xeon).", "RPBE relaxation of a bulk metal in the DFT code (1 atoms): 12 s on 8 vCPUs (AMD EPYC).", "RPBE relaxation of a clean slab, 2 runs (96 atoms): 258 to 980 s each on 16 vCPUs (AMD EPYC 9755).", "RPBE single point of a clean slab, with the search for lower states, in the DFT code (96 atoms): 571 s on 16 vCPUs (AMD EPYC).", "RPBE states of a free atom in the DFT code (1 atoms): 18 s on 8 vCPUs (AMD EPYC).", "RPBE points that settle a minimum, and its search for lower states, in the DFT code, 3 runs (97 atoms): 607 to 2,218 s each on 16 vCPUs (AMD EPYC, Intel Xeon).", "RPBE points that settle a saddle, and its search for lower states, in the DFT code, 4 runs (97 atoms): 576 to 1,273 s each on 16 vCPUs (Intel Xeon)."]}